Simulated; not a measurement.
{"formula": "BaPd2SnSb", "space_group": "P4/nmm", "property": "optical response and colour of a metal", "method": {"name": "r²SCAN", "program": "dft", "known_error": "In our tests on 21 metals, its reflectance near 633 nm missed the measured one by 4 percentage points in the median, but by 19 to 28 in copper, TiN and AuAl₂, and in an earlier test by 38 in VN."}, "notes": ["The spectrum is that of independent particles, without local fields or spin–orbit coupling. The free electrons' damping isn't calculated, but taken as 0.1 eV. The transitions between bands are smeared by 0.1 eV, and their lifetimes, which would smooth peaks and dips, are left out.", "A reflectance is a flat surface's at normal incidence, and the colour is that of its mirror reflection in daylight. They and ε are means over polarisations. The film is free-standing and has that mean ε, and the sunlight is AM1.5G. The sphere is far smaller than the wavelength, and a value for a range is a mean over photon energy. The dip is the lowest clear local minimum from 390 to 750 nm, and its place is only rough.", "The lowest plasmon is taken as the first energy at which ε₁ rises through zero with an ε₂ under 2, or under 5 if that zero is sharp. The strongest peak of energy loss can lie far higher. Over 8 eV ε₁ often grazes zero, so the plasmon can be many eV wide, and another zero could have counted. Its energy hasn't been tested against measurement."], "structure": {"origin_choice": 2, "cell": {"a": 4.712, "c": 10.969}, "sites": [["Ba", "2c", 0.25, 0.25, 0.2434], ["Pd", "2a", 0.75, 0.25, 0], ["Pd", "2c", 0.25, 0.25, 0.6275], ["Sn", "2b", 0.75, 0.25, 0.5], ["Sb", "2c", 0.25, 0.25, 0.8767]], "relaxed_in": "r²SCAN", "starting_structure": "a calculated one from the Open Quantum Materials Database"}, "values": {"unscreened_plasma_energy_of_free_electrons_eV": 4.62, "least_unscreened_plasma_energy_over_polarisations_eV": 3.5, "polarisation_of_plasmon_and_onset": "across c", "lowest_plasmon_eV": 11.83, "interband_onset_eV": null, "reflectance_percent": {"450 nm": 24, "550 nm": 58, "633 nm": 64, "650 nm": 63}, "permittivity_at_633_nm": {"ε1": -7.5, "ε2": 9.2}, "dip_in_reflectance": {"wavelength_nm": 470, "reflectance_percent": 21}, "interband_ε2": {"0.5 eV": 55, "0.75 eV": 33, "1 eV": 24, "1.25 eV": 18, "1.5 eV": 16, "2 eV": 8.2, "3 eV": 5.6, "5 eV": 7.1}, "plasmonic_quality_−ε1/ε2_at_633_nm": 0.81, "colour_CIELAB": {"L*": 79, "a*": 0, "b*": 38, "C*": 38}, "sunlight_absorbed_by_an_opaque_piece_percent": 40, "daylight_through_a_10_nm_film_percent": 56, "width_of_hyperbolic_range_eV": 0.0, "absorption_of_a_small_sphere_in_water_um2_per_um3": {"400 to 700 nm": 32, "700 to 1350 nm": 6.6}, "mean_interband_ε2_from_800_to_2500_nm": 26}, "ground_state": {"method": "r²SCAN", "program": "dft", "energy_above_hull_meV_per_atom": 0, "magnetic_order": "none"}, "notes_on_the_results": {"notes": ["The free electrons' plasma energy is 4.62 eV (5.1 across c and 3.5 along c). The plasmon is given for light polarised across c, where the crystal conducts best. That polarisation's ε₁ first rises through zero at 2.55 eV, but with an ε₂ of 4.5 that is too damped to count as a plasmon. With such a loss a zero counts only if its width is under a fifth of its energy, and this one's width is 0.65 eV. The lowest zero that is sharp, or has little loss, is the plasmon at 11.83 eV. By axis, the lowest plasmons are: none under 8 eV (a zero at 2.55 eV is too damped) across c and 2.52 eV along c.", "Up to 8 eV, the mean ε₂ of the transitions between bands has a local peak of 7.8 at 3.5 eV. For light polarised across c, the ε₂ of the transitions between bands is already over 1 at 0.3 eV, the lowest energy that is looked at, so no onset is given. A clear window, in which it stays under 1 just above the plasmon, is looked for only where the plasmon lies under 5 eV.", "At 633 nm, depending on the polarisation, it reflects 61% across c and 69% along c, a contrast of 9 points by the unrounded values.", "Between 0.5 and 5 eV, a small sphere of it in water absorbs with its most prominent peak at 2.34 eV, where its cross-section for each volume is 63 μm² per μm³ and ε is −2.5 + 2.4i for the polarisation that absorbs most. The sphere's plasmon needs ε₁ near −3.5 and a small ε₂.", "From 5.25 eV to 6.22 eV, ε₁ is negative for one polarisation and positive for another, and that is the widest of several such stretches. But to count as hyperbolic it has to be larger in size than ε₂ in both, and no such range is 0.05 eV wide. Within that stretch it comes nearest at 5.75 eV, where ε is 0.77 + 5.7i across c and −0.87 + 6.4i along c."]}, "run_times": {"this_property": ["r²SCAN single point with independent-particle optics (10 atoms, 256 k-points, 128-point k-mesh for the optics, 176 bands, k·p interpolation between the k-points): 2.0 min on 4 vCPUs (AMD EPYC)."]}}